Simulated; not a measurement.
{"formula": "Ba2BiCu4O8", "space_group": "Cmmm", "property": "orbital make-up of the electronic states", "method": {"name": "r²SCAN+U (U = 3 eV on Cu), with Löwdin's projections of the states", "program": "our DFT code", "known_error": "In our tests on eleven compounds of Cr to Ni, VASP's U, which acts on other orbitals than our DFT code's, gave the d states 1 to 9 points more of the valence edge, in one made the lowest empty state another band's, and moved the d states' centre up by up to 0.4 eV and the anion's p down by up to 0.6 in the five where those were compared, while another choice of orbitals often changes a share by 10 to 60% of itself."}, "notes": ["Our DFT code projects the states on free atoms' orbitals, made orthogonal by Löwdin's method, and our own script averages over energy, so counts and shares are approximate.", "A shell's centre is the mean energy of the middle 80% of its filled states, over all its element's atoms, and its marks are the means around their 10% and 90% points. Its count includes its share of the bonds, so a formally empty shell has one too.", "What a shell has below the lowest energy that is counted, as in the 2s bands of N, O and F, is left out, so its count can be short.", "Energies are from the Fermi level, and states are counted down to −12 eV, or −17 for Ba 5p and Bi 6s. A shell may have gaps between its marks, so its centre is a mean and needn't be a level. Weight in a distant band can pull a mark far out, and the centre too.", "The U lowers the filled states of the shell that it acts on and raises the empty ones, so these figures depend on its size.", "Densities of states are of both spins, and are converged to about 5%, except beside narrow peaks and in dips. Those at the Fermi level are averaged over about 0.1 eV, so beside a steep edge they take in its tail.", "The rest of the states lies in shells that aren't named, such as most elements' outer s, or in no orbital, as between the atoms. Most metals' empty p shells aren't projected on, so their neighbours' counts and shares take in part of that weight.", "The empty d shell of Ba is projected on for the shares, and not for the counts.", "The d shell of Ba is wide enough to take in part of the neighbours' states, so its weight at the Fermi level can be too high.", "These states are calculated without spin–orbit coupling, which would split Ba 5p and Bi 6p.", "The remaining notes are on the crystal's structure and ground state.", "r²SCAN+U can choose the wrong magnetic order, or give one to a crystal that really has none."], "caution": "The crystal's structure or ground state is in some doubt; see the notes after the results.", "structure": {"cell": {"a": 3.891, "b": 27.367, "c": 3.909}, "sites": [["Ba", "4i", 0, 0.1362, 0], ["Bi", "2a", 0, 0, 0], ["Cu", "4j", 0, 0.2864, 0.5], ["Cu", "4j", 0, 0.4358, 0.5], ["O", "4i", 0, 0.4433, 0], ["O", "4j", 0, 0.056, 0.5], ["O", "4j", 0, 0.218, 0.5], ["O", "4j", 0, 0.3528, 0.5]], "relaxed_in": "r²SCAN+U (U = 3 eV on Cu)", "starting_structure": "a calculated one, made by putting other elements into a structure from the Materials Project or the Crystallography Open Database and relaxing it with the learned potential PET-OMat"}, "values": {"filled_shells": {"Ba 5p": {"electrons_per_atom": 5.9, "centre_eV": -11.14, "lower_mark_eV": -11.5, "upper_mark_eV": -9.9}, "Bi 6s": {"electrons_per_atom": 1.8, "centre_eV": -8.46, "lower_mark_eV": -10.1, "upper_mark_eV": -0.7}, "Bi 6p": {"electrons_per_atom": 1.3, "centre_eV": -3.92, "lower_mark_eV": -5.8, "upper_mark_eV": -2.2}, "Cu 3d": {"electrons_per_atom": 9.2, "centre_eV": -3.94, "lower_mark_eV": -5.7, "upper_mark_eV": -1.7}, "O 2p": {"electrons_per_atom": 5.2, "centre_eV": -2.8, "lower_mark_eV": -5.8, "upper_mark_eV": -0.8}}, "states_at_the_fermi_level_per_eV_per_atom": 0.16, "mean_states_per_eV_per_atom_in_ranges_from_the_fermi_level": {"−1.5 to 0 eV": 0.75, "−0.3 to 0 eV": 0.35, "0 to 0.3 eV": 0.12, "0 to 1.5 eV": 0.12}, "shares_at_the_fermi_level_percent": {"O 2p": 60, "Cu 3d": 26, "Bi 6s": 6, "Ba 5d": 1, "the rest": 7}, "states_at_the_fermi_level_per_eV_per_atom_of_its_element": {"Ba 5d": 0.016, "Bi 6s": 0.14, "Bi 6p": 0.001, "Cu 3d": 0.16, "O 2p": 0.18}}, "ground_state": {"method": "r²SCAN+U", "program": "our DFT code", "energy_above_hull_meV_per_atom": 59, "magnetic_order": "antiferromagnetic"}, "notes_on_the_results": {"notes": ["Within 1.5 eV of the Fermi level the density of states, per eV and atom and averaged over about 0.1 eV, is highest (1.30) at −1.25 eV. Within 1.5 eV of the Fermi level it is lowest (0.015) at +0.80 eV.", "The remaining notes are on the crystal's structure and ground state.", "The electrons with a U may settle in several states, and this is the lowest that a search found in this cell.", "The crystal comes out as a metal with its U, which suits insulators: a U favours moments, and an order of charges or orbitals that would open a gap can be missed."]}, "run_times": {"this_property": ["Our DFT code, r²SCAN+U single point with density of states, 2 runs (30 atoms, 147 k-points, 720-point k-mesh for the density of states, spin-polarised): 7.2 min each on 16 vCPUs (AMD EPYC).", "Of these, the runs added for the analysis of the shells (methods run: r²SCAN+U) used 1.9 vCPU-hours.", "Of these, the runs added for the analysis of the Fermi level (methods run: r²SCAN+U) used 1.9 vCPU-hours.", "A calculation may also rest on runs that weren't added for it."]}}